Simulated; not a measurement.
{"formula": "Rb2K2CdAs2", "space_group": "R-3m", "property": "spin–orbit splittings at the band edges", "method": {"name": "r²SCAN with spin–orbit coupling", "program": "dft", "known_error": "In our tests on 11 semiconductors with no atom heavier than tellurium, r²SCAN's split-off energies were typically 5% under the measured ones (in Carrier and Wei, arXiv:cond-mat/0403409), while its gaps are usually too narrow, and its spin splittings have had only one test against measurement (Sakano et al., arXiv:1205.3005)."}, "notes": ["The bands, and so the gap, were made self-consistent with spin–orbit coupling, with no atom moved.", "The crystal has an inversion, which with time reversal keeps every level twofold, so no band's spins are split.", "Coordinates of k are in the reciprocal axes of the conventional cell."], "caution": "The crystal's structure or ground state is in some doubt; see the notes after the results.", "structure": {"cell": {"a": 5.818, "c": 28.622}, "sites": [["Rb", "6c", 0, 0, 0.2073], ["K", "6c", 0, 0, 0.388], ["Cd", "3a", 0, 0, 0], ["As", "6c", 0, 0, 0.0865]], "relaxed_in": "r²SCAN+rVV10", "starting_structure": "a calculated one from the Open Quantum Materials Database"}, "values": {"r²SCAN_gap_without_the_coupling_eV": 0.91, "r²SCAN_gap_with_the_coupling_eV": 0.91, "valence_top_at": "zone-boundary point k = (0.5, 0, 0.5)", "conduction_bottom_at": "Γ", "valence_spin_splitting_meV": 0, "valence_spin_splitting_coefficient_α_eV_Å": 0, "conduction_spin_splitting_meV": 0, "conduction_spin_splitting_coefficient_α_eV_Å": 0}, "ground_state": {"method": "r²SCAN+rVV10", "program": "dft", "energy_above_hull_meV_per_atom": 1, "magnetic_order": "none"}, "notes_on_the_results": {"notes": ["Without the coupling, neither edge is a threefold level that lies clear of the other bands, so no split-off energy is given.", "The remaining notes are on the crystal's structure and ground state.", "At its size, the gap in r²SCAN+rVV10 is typically 20 to 40% too narrow, by our tests, and can be under half the real one."]}, "run_times": {"this_property": ["r²SCAN single point, 2 runs (7 atoms): 5 s (32 k-points) and 7 s (196 k-points) on 4 vCPUs (AMD EPYC).", "r²SCAN single point with band energies, 3 runs (7 atoms, 108 k-points): from 7 s (bands at 19 k-points) to 11 s (bands at 69 k-points) on 4 vCPUs (AMD EPYC), summing to 25 s.", "r²SCAN+SOC single point with band energies (7 atoms, 64 k-points, with a search for the band edges over many further k-points): 11 s on 16 vCPUs (Intel Xeon).", "Together these used 5.4 vCPU-minutes."]}}